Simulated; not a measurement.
{"property": "core-level binding energies and their shifts (XPS)", "surface": "bare Ge(100), with buckled dimers (p(2×2))", "species": "What this step leaves on the surface.", "step": "Dissociative adsorption, on bare Ge(100), with buckled dimers (p(2×2)): H₂S dissociates at a bond to H", "equation": "H₂S → SH* + H*", "notation": "A star marks what is bound to the surface.", "molecules": ["H₂S, hydrogen sulfide"], "structure_from": "r²SCAN+rVV10 in our DFT code relaxed it, after a search with a learned potential. In that functional the step's energy is -1.75 eV, where a negative one is downhill. That doesn't show that the step occurs, and the product may have lower forms.", "series": ["Core levels after a step on several surfaces: H₂S dissociates at a bond to H, changing the surface", "Core levels after a step on bare Ge(100), with buckled dimers (p(2×2)): HY dissociates at a bond to H, changing the molecule HY"], "slab": "The slab was cut from the bulk crystal, with 7 atomic layers and an H-capped back. The lowest 2 layers and their H are held. Here its cell has 56 Ge, 18 H and S in all, on 1.28 nm², which makes 0.78 of the added species per nm². The p(2×2) buckling stands in for the real face's closely related c(4×2).", "definition": "A binding energy is the energy that takes one electron out of that atom's core shell, with the other electrons relaxed and the nuclei held, as in the main line of an X-ray photoelectron spectrum (XPS). It counts from the clean face's vacuum level, with the substrate's own lines held where they are on the clean face, as spectra are aligned in practice. A measured spectrum counts from the sample's Fermi level, and so lies several eV lower, so it's the distances between the lines here, the substrate's included, that compare with one. A shift is this line less the other, so that a positive one is a higher binding energy. Its initial-state part is the change in the depth of the shell's Kohn–Sham level without a hole, and its final-state part is the rest, which is negative where the hole is better screened. Satellites, multiplets and vibrations are left out.", "method": "Plane-wave PAW DFT in VASP 6.6.1, in r²SCAN, HSE06 and PBEsol, all on that one structure, with a cutoff of 450 eV, real-space projectors, Gaussian smearing of 0.05 eV, a shifted 2×2 mesh, and the Coulomb kernel cut off across the vacuum. The PAW files are Ge_d, H and S_GW. Each energy is the difference of two self-consistent total energies, with and without the hole (ΔSCF). The hole is spherical and has no spin, and the rest of the core is frozen. The runs have no spin. The electron leaves the slab. Our own classical correction turns the thin slab, with a hole in every cell, into a thick solid with one hole. It treats the hole as a charge in a layered dielectric (after Komsa and Pasquarello, Phys. Rev. Lett. 110, 095505, 2013), whose permittivity is the slab's own answer to a field in r²SCAN. With a hole the bands' fillings are held, with few or no empty bands, so VASP's warnings of too few bands and of their order are expected. The energy is minimised until a step gains under 3 meV, or for at most 16 steps (twice, if those still gain over 30), in PBEsol from the ground state's orbitals, and then in each other functional from the last one's. That aims at the state which grows out of the ground state, though where the hole pulls an empty level down, electrons can drift into it. Ge's 3d shell is in the valence, so a hole in its 3p shell stands in for one in 3d. HSE06 took one point of that mesh, plus r²SCAN's change from there to the whole mesh. Charges are Bader's, from critic2, and count the hole's own. They're only a rough guide to a shift, since a hole makes its atom's basin swell, and the border between two atoms of one element moves easily. So a species' gain of Bader electrons overstates what the hole draws from the slab, most of all where its atom is bonded to the surface. A bond here is a distance within about 0.4 Å of the sum of two covalent radii.", "scale": "The calculation gives only differences, so each functional is made to match one measured line of each element, which no shift depends on: S 2p3/2 at 170.2 eV in H2S gas (as given by Jolly, 1980); Ge 3d5/2 at 36.85 eV in GeH4 gas (our estimate from the unresolved doublet's 36.9 eV in Perry and Jolly, 1973, on a later calibration).", "known_errors": "Our lab check was on bare and ended faces of Si, Ge, diamond and SiC, small organic molecules on Si and Ge, and bare III–V faces. r²SCAN missed 31 measured shifts between two lines of one element in one sample by 0.12 eV on average, or 25% of their mean size (HSE06 by 0.12 eV and PBEsol by 0.14 eV), and by 0.6 at most, and had the right sign in 24 of the 25 of 0.2 eV or more. It missed 6 distances between lines of unlike elements by 0.17 eV on average, or 0.06% (HSE06 by 0.16 eV and PBEsol by 0.24 eV), and by 0.3 at most. In a change of those from one species or surface to another it missed by 0.23 eV, or 25% of the changes' mean size. That met our own marks. It had no case like this one, with such a species on this sort of substrate, so these values' errors may be larger. On the molecules by which we chose the PAW files, r²SCAN's shifts differed on average from those of all-electron PySCF, whose whole core relaxes, by 0.29 eV for S (6%; 6 molecules; 0.05 eV in the final-state part alone) and 0.04 eV for Ge (1%; 5 molecules; 0.10 eV in the final-state part alone). In tests on a few insulators and semiconductors, a line moved by 0.03 eV on average and 0.16 at most with the holes twice as far apart, at the same coverage (21 holes, in PBEsol); by 0.03 eV on average and 0.10 at most with a thicker slab (9 holes, in PBEsol); by 0.01 eV on average and 0.08 at most with a finer k-mesh (15 holes, in PBEsol); by 0.03 eV on average and 0.13 at most with a cutoff of 600 eV and exact projectors (9 holes, in r²SCAN). No shift of a surface species from a free molecule was checked against measurements, and such a one also has the error of the face's vacuum level. The lines are for this coverage, and include the field of the species in the other cells. In three PBEsol tests outside metals, a quarter of the coverage moved a line by 0.14 to 0.37 eV, or 14 to 27% of the species' change to the vacuum level. A line also depends on its structure: bonds 0.02 Å shorter moved one molecule's Hf 4f by 0.22 eV.", "substrate": {"about": "Its own lines are of a hole on one atom near the clean slab's middle, which is only 4 Å under its outermost atoms, moved by their initial-state shifts to the mean of that element's atoms there.", "binding_energy_eV": {"Ge 3d5/2": {"r²SCAN": 33.8, "HSE06": 33.82, "PBEsol": 33.82}}, "standard_deviation_of_those_atoms'_levels_in_r²SCAN_eV": {"Ge": 0.07}, "electronic_permittivity_in_the_slab's_middle_in_r²SCAN": 16.6, "change_of_the_vacuum_level_from_the_clean_face's_in_r²SCAN_eV": 0.1}, "lines": [{"line": "S 2p3/2", "atom": "S1", "which_is": "S in SH, bonded to H, and to Ge of the surface", "atoms_like_it_with_itself": 1, "bond_lengths_ang": {"H": [1.35], "surface Ge": [2.25]}, "height_over_the_clean_face's_outermost_heavy_atom_ang": 1.6, "binding_energy_eV": {"r²SCAN": 166.76, "HSE06": 166.73, "PBEsol": 166.75}, "shifts": [{"from": "free H2S's S bonded to 2 H", "eV": {"r²SCAN": -3.44, "HSE06": -3.48, "PBEsol": -3.45}, "initial-state_part_in_r²SCAN_eV": -0.18, "final-state_part_in_r²SCAN_eV": -3.26}], "in_r²SCAN": {"bader_charge_without_and_with_the_hole_e": [-0.37, -0.25], "species'_gain_of_bader_electrons_with_the_hole": 0.47, "correction_for_the_hole's_images_already_included_eV": 2.42}}, {"line": "Ge 3d5/2", "atom": "Ge2", "which_is": "surface Ge bonded to 3 Ge, and to S of the species", "atoms_like_it_with_itself": 1, "bond_lengths_ang": {"Ge": [2.46, 2.46, 2.51], "species S": [2.25]}, "height_over_the_clean_face's_outermost_heavy_atom_ang": -0.5, "binding_energy_eV": {"r²SCAN": 34.02, "HSE06": 34.06, "PBEsol": 34.02}, "shifts": [{"from": "the substrate's own line", "eV": {"r²SCAN": 0.22, "HSE06": 0.24, "PBEsol": 0.2}, "initial-state_part_in_r²SCAN_eV": 0.07, "final-state_part_in_r²SCAN_eV": 0.15}], "in_r²SCAN": {"bader_charge_without_and_with_the_hole_e": [0.34, 0.03], "correction_for_the_hole's_images_already_included_eV": 2.18}}, {"line": "Ge 3d5/2", "atom": "Ge3", "which_is": "surface Ge bonded to H and 3 Ge", "atoms_like_it_with_itself": 1, "bond_lengths_ang": {"H": [1.54], "Ge": [2.46, 2.46, 2.51]}, "height_over_the_clean_face's_outermost_heavy_atom_ang": -0.4, "binding_energy_eV": {"r²SCAN": 33.96, "HSE06": 34.0, "PBEsol": 33.96}, "shifts": [{"from": "the substrate's own line", "eV": {"r²SCAN": 0.16, "HSE06": 0.18, "PBEsol": 0.14}, "initial-state_part_in_r²SCAN_eV": 0.0, "final-state_part_in_r²SCAN_eV": 0.16}], "in_r²SCAN": {"bader_charge_without_and_with_the_hole_e": [0.32, 0.02], "correction_for_the_hole's_images_already_included_eV": 2.19}}], "agreement_of_the_functionals": {"shifts_whose_sign_they_agree_on": 3, "shifts_whose_sign_they_disagree_on": 0, "their_mean_span": "0.04 eV, or 3% of the shifts' mean size"}, "clean_face's_top_atoms'_binding_energies_in_r²SCAN_eV": ["Ge bonded to 3 Ge, 0.0 Å deep: 33.29", "Ge bonded to 4 Ge, 1.6 Å deep: 33.65", "Ge bonded to 3 Ge, 0.8 Å deep: 33.86"], "structure": {"about": "In Å, with z along the outward normal. The atoms with lines are numbered, and the rest of the species and the slab's nearest atoms follow.", "cell_ang": [[11.313, 0.0, 0.0], [0.0, 11.313, 0.0], [0.0, 0.0, 22.0]], "atoms": ["S1 0.00 0.00 0.00", "Ge2 -0.54 0.65 -2.08", "Ge3 -2.32 2.42 -2.00", "H 0.81 1.05 0.22", "H -2.72 2.82 -0.57", "Ge -4.25 1.55 -3.26", "Ge -1.66 -1.22 -3.22", "Ge 1.33 1.76 -3.23", "Ge -1.46 4.34 -3.26", "Ge 2.32 3.41 -1.60"]}, "run_times": ["the ground state of a slab in VASP, in PBEsol and then r²SCAN, with its answer to a field (75 atoms): 1,029 s on 16 vCPUs (Intel Xeon).", "the ground state of a slab in VASP, in PBEsol and then r²SCAN and then HSE06 (75 atoms): 2,076 s on 16 vCPUs (Intel Xeon).", "a core hole of a slab in VASP, in PBEsol and then r²SCAN, 3 runs (75 atoms): 376 to 479 s each on 16 vCPUs (AMD EPYC, Intel Xeon).", "a core hole of a slab in VASP, in PBEsol and then r²SCAN and then HSE06, 3 runs (75 atoms): 1,078 to 1,698 s each on 16 vCPUs (AMD EPYC, Intel Xeon)."]}